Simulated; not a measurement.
{"formula": "Cu2HgGeS4", "space_group": "I-42m", "property": "point defect", "of": {"defect": "La on Hg's site"}, "method": {"name": "DD-RSH-CAM supercell at one k-point, with the atoms held where r²SCAN left them after a search in PBEsol, and corrected for its size", "program": "VASP 6.6.1, with our DFT code for the band gap and the permittivities, and pydefect 0.10.1 for the correction", "known_error": "Seventeen donors' levels were 0.19 eV from measured ones on average, but the six deeper than 0.1 eV were 0.4 off and the worst 1.7."}, "notes": ["Those differ slightly, which adds to the error of any difference between the runs, and can by itself fail a check.", "Where La has a partly filled d or f shell, its levels are less sure, since its structures and spins are r²SCAN's, and a hybrid too can misplace such a shell.", "A DX centre isn't ruled out, since the search has missed that deep state of charge −1 in other such donors. Only the nearest neighbours are listed, so longer bonds may be left out.", "A shallow level's depth isn't the hybrid's own, since the model takes its mass and permittivity from the study in r²SCAN.", "The remaining notes are on the crystal's structure and ground state.", "The ground state's two gaps alone don't show whether spin–orbit coupling has inverted the bands.", "r²SCAN puts Cu's and Ag's filled d levels too high, so such a compound's gap is typically 0.6 to 1.1 eV too narrow, and can close."], "caution": "Some of these results are doubtful; see the notes after them.", "structure": {"cell": {"a": 5.507, "c": 10.492}, "sites": [["Cu", "4d", 0, 0.5, 0.25], ["Hg", "2a", 0, 0, 0], ["Ge", "2b", 0, 0, 0.5], ["S", "8i", 0.2251, 0.2251, 0.365]], "relaxed_in": "r²SCAN", "starting_structure": "a measured one from the Crystallography Open Database"}, "values": {"host_band_gap_eV": 1.44, "stable_charges": [1, 0], "transition_levels": [{"charges": "+1/0", "above_valence_band_eV": 1.44, "below_conduction_band_eV": 0.0, "kind": "shallow donor"}]}, "ground_state": {"method": "r²SCAN", "program": "our DFT code", "energy_above_hull_meV_per_atom": 0, "magnetic_order": "none"}, "notes_on_the_results": {"notes": ["Charges from +1 to −1 were calculated, in a supercell of 48 atoms whose images lie 10.2 Å apart. There, at one mean-value k-point, away from Γ, VASP relaxed ten defect structures with PBEsol, and then, with r²SCAN, the best at each charge that the defect held. A relaxation stops, often at its first step in the second functional, once it is predicted to gain under 4 meV more in the first or 8 meV in the second, and that gain is counted. One that runs out of steps may have up to 50 meV left. The size correction (after Kumagai and Oba) uses a static permittivity of 12.3 to 15.0 by axis, from our DFT code's perturbation theory with r²SCAN. That functional gives this crystal a direct gap of only 0.31 eV, so the permittivity is a rough one, from a coarse k-mesh that avoids the points of high symmetry.", "VASP then ran DD-RSH-CAM on three of the defect's structures and on the perfect cell, with the atoms held. Those are the states that were stable in r²SCAN or might become so, and the hybrid hasn't tested any other charge. The valence-band top is the perfect cell's highest level, moved by r²SCAN's step from its k-point to the true top, and the gap of 1.4 eV is DD-RSH-CAM's by our DFT code. These values leave out spin–orbit coupling, which narrows the ground state's gap by 0.03 eV. DD-RSH-CAM's share of exact exchange falls from 100% at short range to 10% at long range, which is the inverse of the crystal's electronic permittivity, and is half way between at 0.4 Å. In our tests DD-RSH-CAM gives Cu₂O its measured gap, but makes those of CuCl, CuBr and CuI 0.5 to 0.8 eV too wide.", "As the Fermi level rises through the gap, the defect's charge goes from +1 to 0. (+1/0) is shallow: no deeper state of its electron was found, and a hydrogen-like model with a calculated band mass of 0.12 free-electron masses binds it by under 0.01 eV. No negative state was found to be stable in the gap (though the crossing (+1/−1) lies only 0.46 eV inside the conduction band).", "Counting from the valence-band top, the study from r²SCAN's energies, in HSE06's gap of 1.1 eV, has (+1/0) shallow, under 0.01 eV from the conduction-band bottom by a hydrogen-like model.", "At a charge of +1, it has 4 S at 2.74 to 2.79 Å, where Hg had 4 S at 2.57 Å, and lies 0.3 Å off the site."]}, "run_times": {"this_property": ["Our DFT code, r²SCAN DFPT permittivity and Born charges with their ground state (8 atoms, 245 k-points, 10×10×10 k-mesh for the density and further k-points of its own for the field's response): 38 s on 16 vCPUs (AMD EPYC).", "Our DFT code, RPA@r²SCAN dielectric matrix at one q-point with its ground state (8 atoms, 4 k-points, 664 empty bands, 150 eV screening cutoff): 10 s on 16 vCPUs (AMD EPYC).", "Our DFT code, DD-RSH-CAM single point (8 atoms, 5×5×5 k-mesh): 39 s on 16 vCPUs (AMD EPYC).", "Our DFT code, DD-RSH-CAM's screened stand-in single point with band energies (8 atoms, 5×5×5 k-mesh, bands at 2 k-points): 69 s on 16 vCPUs (AMD EPYC).", "Our DFT code, HSE06 single point with band energies (8 atoms, 5×5×5 k-mesh, bands at 2 k-points): 45 s on 16 vCPUs (AMD EPYC).", "Our DFT code, r²SCAN single point with band energies (8 atoms, 147 k-points, bands at 4 k-points): 6 s on 4 vCPUs (AMD EPYC).", "Our DFT code, r²SCAN DFPT permittivity and Born charges with their ground state (8 atoms, 75 k-points): 5.3 min on 4 vCPUs (AMD EPYC).", "Our DFT code, r²SCAN DFPT Γ-point phonons with their ground state (8 atoms, 75 k-points): 6.4 min on 16 vCPUs (AMD EPYC).", "pydefect, finite-size charge corrections, 15 runs: 2 s each on 4 vCPUs (Intel Xeon), summing to 30 s.", "Its runs, timed or not, include those on the perfect crystal, and the semilocal search for the defect's structures."]}}